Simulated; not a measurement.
{"step": "SiCl3I* → SiCl2I* + Cl*", "face": "NiSi₂(111)", "about": "Part of a network of reactions for the thermal atomic layer deposition of NiSi2 on itself. The slab was cut from the crystal at rev-vdW-DF2's lattice (a = 5.437 Å), and is 10.9 Å thick, with its lowest 50% of atoms held and Si outermost. In rev-vdW-DF2 it had the lowest surface energy of 18 endings of 9 low-index faces that aren't polar, each in its smallest cell, at chemical potentials midway between those of the film's equilibria with its two neighbouring solids. In rev-vdW-DF2's tests of this slab with Cl, CO and an adatom, a finer k-mesh than the energies' moved an energy of adsorption by up to 0.02 eV (2.5%), a wider cell (where the site was the same) by 0.009 eV (1.1%), and more held layers by 0.01 eV (1.2%), where the percentages are of those energies' mean size.", "method": "Plane-wave PAW DFT in our DFT code. rev-vdW-DF2 made the structures and vibrations, from starts that learned potentials proposed, and r²SCAN+rVV10, optB88-vdW and RPBE are single points on those structures. optB88-vdW is close kin to rev-vdW-DF2, so their agreement shows little, and RPBE has no dispersion, so it binds large fragments too weakly. A star marks what is adsorbed. Each fragment is alone in its cell on a clean face, where a film that grows is crowded and rough. Energies are electronic, with no zero-point energy unless they say so. The slab is Ni36Si72, with its lowest 54 atoms held, in a cell of 1.15 nm² by 30 Å, with a dipole correction. Its k-mesh is 2×2 shifted for structures and 3×3 shifted for energies, which are extrapolated from a Gaussian smearing of 0.2 eV. Each energy had a search for lower electronic states. rev-vdW-DF2's also tested for a magnet, and the other methods have spin only where it found one. Wavenumbers are with the slab held still, so by the reduced mass the stretch of a bond to one of its atoms is too low, by up to about half where that atom is much the lighter. Reactants and products are each at their lowest found, and apart, from runs that aren't among those timed here. For a metal complex that any cycle doses, a whole silane, H2, O2, O3 and N2O, that is only among the forms in which it lands from the gas. Free molecules and solids were relaxed in rev-vdW-DF2 too, in cells and meshes of their own, and each method has one cutoff for them and the slab. Atoms count as bonded within 1.22 times the sum of their covalent radii plus 0.1 Å, and hollows of different stacking aren't told apart.", "search": "The learned potential PET-MAD began 18 scans and 40 guesses with the bonds half made, and refined the lowest, which it also tried at 24 other places. Another learned potential climbed from 32 copies of the lowest tops. DFT tried 3 of the lowest paths, and a lower one may exist. Moves between sites and conformers are taken to be faster than the step. One calculator jumped between all these structures, which is the likely cause of any warning on its trajectory's energy.", "known_errors": ["Against 15 barriers of small molecules on Ru, Rh, Ir and NiAl, derived from measurements (three are those of functionals that match molecular beams, one of them RPBE), the mean absolute error was 0.41 eV (46% of the mean size) in rev-vdW-DF2, 0.50 (55%) in r²SCAN+rVV10, 0.35 (39%) in optB88-vdW and 0.16 (18%) in RPBE. On average rev-vdW-DF2 put the 7 from the gas 0.56 eV (77%) too low, the 5 splittings on the surface 0.29 eV (31%) too low and the 3 recombinations 0.28 eV (22%) too high. In rev-vdW-DF2, 29 differences between them of over 0.2 eV (0.87 on average) were 58% off, and 86% had the right sign. So rev-vdW-DF2 missed our pass mark (0.2 eV and 25%, with differences under 50% off and 85% right in sign). RPBE met it. Trends between faces are barely tested. No measured case had a halogen, a precursor or a large ligand, or was on Mo or a silicide.", "A random 162 steps were searched again on PET-MAD alone, about three times as hard and from another seed. In rev-vdW-DF2 its top was over 0.1 eV lower (about 14% of a typical barrier) in 24, and that much higher in 11. Only 10 of the lower ones were converged saddles that lead to the products, and those were at most 0.5 eV lower.", "As a test of the program alone, VASP made r²SCAN+rVV10 single points on the same structures for 1099 steps of smaller fragments without spin. Its barriers differed from our DFT code's by a mean 0.004 eV (0.6% of their mean size), and by at most 0.03."], "outcome": "The top is a saddle that was converged on DFT's forces, with a negative curvature along its mode. DFT relaxations from its two sides gave the structures before and after it. Those could stop at 0.05 eV/Å, so either may be a shelf and no true minimum.", "top_above_the_reactants_eV": {"r²SCAN+rVV10": 1.24, "optB88-vdW": 0.91, "RPBE": 1.05}, "top_above_the_free_molecule_eV": {"r²SCAN+rVV10": 0.73, "optB88-vdW": 0.29, "RPBE": 1.32, "signs": "agree"}, "reaction_energy_eV": {"rev-vdW-DF2": -1.12, "r²SCAN+rVV10": -1.22, "optB88-vdW": -1.13, "RPBE": -0.89, "range": "0.33 eV, 30% of their mean size (0.10 eV without RPBE)", "signs": "agree"}, "rates": {"about": "By transition-state theory, at kT/h over the highest in free energy of the top and the two sides, with no tunnelling, diffusion or count of equivalent paths. Where two fragments meet, a constant is per site, and is to be multiplied by both coverages. The adsorbate's atoms vibrate harmonically on a rigid slab, with imaginary modes and those under 50 cm⁻¹ raised to that, which understates the entropy of what is loosely bound.", "°C": [200, 300, 400], "forward": {"rev-vdW-DF2_zero_point_change_to_the_top_eV": -0.05, "rev-vdW-DF2_prefactor_over_the_top_at_300_°C_per_s": "2.2e+13", "log10_rate_constant_per_s": {"rev-vdW-DF2": [3.9, 5.6, 6.8], "r²SCAN+rVV10": [0.6, 2.9, 4.5], "optB88-vdW": [4.1, 5.8, 7.0], "RPBE": [2.6, 4.5, 5.9], "range": [3.5, 2.9, 2.5], "range_without_RPBE": [3.5, 2.9, 2.5]}}, "backward": {"rev-vdW-DF2_zero_point_change_to_the_top_eV": -0.04, "rev-vdW-DF2_prefactor_over_the_top_at_300_°C_per_s": "2.2e+13", "log10_rate_constant_per_s": {"rev-vdW-DF2": [-8.1, -4.3, -1.7], "r²SCAN+rVV10": [-12.5, -8.0, -4.8], "optB88-vdW": [-8.0, -4.3, -1.6], "RPBE": [-7.0, -3.4, -0.9], "range": [5.5, 4.6, 3.9], "range_without_RPBE": [4.5, 3.7, 3.2]}}, "from_the_gas": {"about": "Of an ideal gas that is trapped at every collision, and then either leaves or takes this step, on 15 sites a nm².", "collisions_per_site_and_s_at_10_Pa": [5000.0, 4500.0, 4200.0], "log10_chance_per_collision": {"rev-vdW-DF2": [-8.1, -7.2, -6.4], "r²SCAN+rVV10": [-11.3, -9.8, -8.6], "optB88-vdW": [-6.7, -5.9, -5.4], "RPBE": [-17.6, -15.0, -13.1], "range": [10.9, 9.1, 7.7], "range_without_RPBE": [4.6, 3.9, 3.2]}}}, "in_rev-vdW-DF2": {"apart": {"SiCl3I*": "no bond to the slab", "Cl*": "Cl to 1 Si", "SiCl2I*": "Si to 1 Si"}, "along_the_path": {"before": {"eV_against_the_top_on_the_structures_mesh": -0.95, "parting_Si2–Cl4_Å": 2.05, "bonded": "no bond to the slab"}, "top": {"eV_against_the_top_on_the_structures_mesh": 0.0, "parting_Si2–Cl4_Å": 2.65, "bonded": "Cl to 1 Si"}, "after": {"eV_against_the_top_on_the_structures_mesh": -1.94, "parting_Si2–Cl4_Å": 4.24, "bonded": "Si to 1 Si; Cl to 1 Si"}}, "at_the_top": {"bonds_to_the_slab_Å": {"Cl4–Si(s)": [2.25]}, "own_bonds_Å": {"Cl1–Si2": 2.08, "Si2–Cl3": 2.09, "Si2–Cl4": 2.65, "Si2–I5": 2.58}, "bader_charge_e": -0.65, "bader_charges_e": {"Cl1": -0.7, "Si2": 1.72, "Cl3": -0.72, "Cl4": -0.64, "I5": -0.31}, "work_function_eV": {"clean": 4.74, "with_it": 5.23}, "largest_move_of_a_slab_atom_Å": 0.08, "wavenumbers_cm-1": "126i 17 20 25 35 42 49 88 105 111 150 189 251 455 506", "structure_Å": "Cl1 0.00 0.00 5.92; Si2 0.06 0.10 3.83; Cl3 1.12 1.84 3.37; Cl4 1.41 -1.55 2.26; I5 -2.29 0.42 2.82; Si(s) 1.83 -1.79 0.06"}}, "notes": ["SiCl3I* is taken as it lands from the gas, with no full bond from its Si to the slab. A form with one may be much lower, and may be the one in which it lands on another face.", "In RPBE the reactant lies above the free molecule at this structure, so that method's rates here mean little."], "run_times": ["a search for a fragment's poses with the learned potential PET-MAD (113 atoms): 659 s on 16 vCPUs (Intel Xeon).", "a search for a step's saddles with the learned potential PET-MAD (113 atoms): 3,035 s on 16 vCPUs (AMD EPYC).", "rev-vdW-DF2 search for a saddle and its ends in our DFT code, with the learned potential PET-MAD choosing the steps, 2 runs (113 atoms): 620 to 1,201 s each on 16 vCPUs (AMD EPYC).", "rev-vdW-DF2 relaxation of a slab in our DFT code (108 atoms): 33 s on 16 vCPUs (AMD EPYC).", "rev-vdW-DF2 single point on a slab in our DFT code, with a search for lower electronic states, 3 runs (108 to 113 atoms): 26 to 521 s each on 16 vCPUs (AMD EPYC).", "r²SCAN+rVV10 single point on a slab in our DFT code, with a search for lower electronic states, 2 runs (108 to 113 atoms): 154 to 337 s each on 16 vCPUs (AMD EPYC, Intel Xeon).", "optB88-vdW single point on a slab in our DFT code, with a search for lower electronic states, 2 runs (108 to 113 atoms): 47 to 78 s each on 16 vCPUs (AMD EPYC, Intel Xeon).", "RPBE single point on a slab in our DFT code, with a search for lower electronic states, 2 runs (108 to 113 atoms): 34 to 68 s each on 16 vCPUs (AMD EPYC).", "searches for saddles and their ends with a learned potential, and not DFT (113 atoms): 16 s on one shared H100.", "rev-vdW-DF2 force constants of an adsorbate by finite differences in our DFT code (113 atoms): 667 s on 16 vCPUs (AMD EPYC)."]}